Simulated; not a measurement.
{"formula": "CaPdZn3", "space_group": "Cmcm", "property": "electric field gradients and quadrupole couplings", "method": {"name": "r²SCAN", "program": "our DFT code", "known_error": "In our tests on 74 crystals, 83 quadrupole couplings of various elements lay typically 10% from the measured ones, and within 25% four times in five, though small ones can be far off."}, "notes": ["The gradients are for atoms at rest. Vzz is the tensor's principal value of largest size. A coupling is the size of eQVzz/h, for the isotope's tabulated quadrupole moment Q (Stone, IAEA, INDC(NDS)-0833, 2021). A site's number counts its element's sites in the structure's order.", "The gradient at Pd is what is left of large parts that cancel. In our repeats of gradients over 0.3 × 10²¹ V/m² that passed our other checks, our DFT code's and VASP's sizes differed by over a quarter at 3 of 36 sites of Pd and 12 of 55 of Pt."], "caution": "Some of these results are doubtful; see the notes after them.", "values": {"sites": {"Ca": {"Vzz_1e21_V_per_m2": -1.28, "asymmetry": 0.51, "isotope": "43Ca", "quadrupole_coupling_size_MHz": 1.26, "highest_NQR_line_MHz": 0.262}, "Pd": {"Vzz_1e21_V_per_m2": 1.92, "asymmetry": 0.29, "isotope": "105Pd", "quadrupole_coupling_size_MHz": 30.6, "highest_NQR_line_MHz": 9.04}, "Zn1": {"Vzz_1e21_V_per_m2": -4.95, "asymmetry": 0.27, "Vzz_axis": "along b (towards a neighbouring Pd)", "isotope": "67Zn", "quadrupole_coupling_size_MHz": 14.6, "highest_NQR_line_MHz": 4.32}, "Zn2": {"Vzz_1e21_V_per_m2": -2.36, "asymmetry": 0.78, "Vzz_axis": "along a (towards a neighbouring Zn)", "isotope": "67Zn", "quadrupole_coupling_size_MHz": 6.97, "highest_NQR_line_MHz": 1.91}}}, "structure": {"cell": {"a": 6.345, "b": 10.241, "c": 5.739}, "sites": [["Ca", "4c", 0, 0.2295, 0.25], ["Pd", "4c", 0, 0.9018, 0.25], ["Zn", "4c", 0, 0.6615, 0.25], ["Zn", "8e", 0.2891, 0, 0]], "relaxed_in": "r²SCAN", "starting_structure": "a calculated one from the Alexandria database"}, "ground_state": {"method": "r²SCAN", "program": "our DFT code", "energy_above_hull_meV_per_atom": 60, "magnetic_order": "none"}, "notes_on_the_results": {"notes": ["At Ca and Pd, a coarser mesh of k-points may change the gradient by up to a quarter, or by 0.04 × 10²¹ V/m² where it is small."]}, "run_times": {"this_property": ["Our DFT code, r²SCAN single point with electric field gradients, 2 runs (10 atoms): 17 s (1,152 k-points) and 27 s (2,200 k-points) on 16 vCPUs."]}}